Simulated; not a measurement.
{"formula": "Pb2OsO6", "space_group": "P2_1/c", "property": "orbital make-up of the electronic states", "method": {"name": "r²SCAN, with Löwdin's projections of the states", "program": "our DFT code", "known_error": "In our tests on 61 crystals, our DFT code and VASP agreed within 0.05 eV on a centre and 1 point on a share nine times in ten, but another choice of orbitals often changes a share by 10 to 60% of itself, and typically moves a centre by 0.1 eV, or by 0.3 for an early metal's d and 0.7 for a metal's p."}, "notes": ["Our DFT code projects the states on free atoms' orbitals, made orthogonal by Löwdin's method, and our own script averages over energy, so counts and shares are approximate.", "A shell's centre is the mean energy of the middle 80% of its filled states, over all its element's atoms, and its marks are the means around their 10% and 90% points. Its count includes its share of the bonds, so a formally empty shell has one too.", "What a shell has below the lowest energy that is counted, as in the 2s bands of N, O and F, is left out, so its count can be short.", "Energies are from the Fermi level, and states are counted down to −12 eV, or −17 for Pb 6s. A shell may have gaps between its marks, so its centre is a mean and needn't be a level. Weight in a distant band can pull a mark far out, and the centre too.", "Densities of states are of both spins, and are converged to about 5%, except beside narrow peaks and in dips. Those at the Fermi level are averaged over about 0.1 eV, so beside a steep edge they take in its tail.", "The rest of the states lies in shells that aren't named, such as most elements' outer s, or in no orbital, as between the atoms. Most metals' empty p shells aren't projected on, so their neighbours' counts and shares take in part of that weight.", "These states are calculated without spin–orbit coupling, which would split Os 5d and Pb 6p."], "caution": "The crystal's structure or ground state is in some doubt; see the notes after the results.", "structure": {"cell": {"a": 5.744, "b": 5.855, "c": 9.589, "beta": 119.63}, "sites": [["Pb", "4e", 0.3119, 0.0723, 0.7749], ["Os", "2a", 0, 0, 0], ["O", "4e", 0.0303, 0.0946, 0.1937], ["O", "4e", 0.224, 0.7449, 0.6015], ["O", "4e", 0.3078, 0.1737, 0.0459]], "relaxed_in": "r²SCAN", "starting_structure": "a calculated one from the Alexandria database"}, "values": {"filled_shells": {"Pb 6s": {"electrons_per_atom": 1.7, "centre_eV": -6.16, "lower_mark_eV": -8.8, "upper_mark_eV": -1.1}, "Pb 6p": {"electrons_per_atom": 0.8, "centre_eV": -4.3, "lower_mark_eV": -7.0, "upper_mark_eV": -2.0}, "Os 5d": {"electrons_per_atom": 4.8, "centre_eV": -6.17, "lower_mark_eV": -7.7, "upper_mark_eV": -2.5}, "O 2p": {"electrons_per_atom": 4.8, "centre_eV": -3.57, "lower_mark_eV": -7.0, "upper_mark_eV": -1.6}}, "states_at_the_fermi_level_per_eV_per_atom": 0.008, "mean_states_per_eV_per_atom_in_ranges_from_the_fermi_level": {"−1.5 to 0 eV": 0.2, "−0.3 to 0 eV": 0.014, "0 to 0.3 eV": 0.2, "0 to 1.5 eV": 0.41}, "shares_at_the_fermi_level_percent": {"Os 5d": 49, "O 2p": 35, "Pb 6p": 13, "Pb 6s": 2, "the rest": 2}, "states_at_the_fermi_level_per_eV_per_atom_of_its_element": {"Pb 6s": 0.001, "Pb 6p": 0.004, "Os 5d": 0.035, "O 2p": 0.004}}, "ground_state": {"method": "r²SCAN", "program": "our DFT code", "energy_above_hull_meV_per_atom": 9, "magnetic_order": "none"}, "notes_on_the_results": {"notes": ["Within 1.5 eV of the Fermi level the density of states, per eV and atom and averaged over about 0.1 eV, is highest (0.90) at the lower end of that range. Within 1.5 eV of the Fermi level it is lowest (0.005) at −0.05 eV.", "The remaining notes are on the crystal's structure and ground state.", "The ground state's bands, in r²SCAN, touch or overlap only slightly, and that functional can close a real gap."]}, "run_times": {"this_property": ["Our DFT code, r²SCAN single point with density of states (18 atoms, 180 k-points, 1,056-point k-mesh for the density of states): 86 s on 16 vCPUs (Intel Xeon)."]}}